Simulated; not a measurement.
{"formula": "HfZr4N", "space_group": "C2/c", "property": "relaxed structure and formation energy", "method": {"name": "r²SCAN", "program": "dft", "known_error": "On alloys and other crystals with few anions or none in our tests, it missed measured formation enthalpies by 0.05 eV per atom and volumes by 1.5% on average. Its competing phases and elements may have used one too. Put on one zero, their energies agreed within 0.13 meV per atom in nine of ten, but about one magnetic run in fifty ended in another state."}, "notes": ["A learned potential took the relaxation's first steps, and DFT finished it. No distortion of lower symmetry was looked for, except any that an order of spins or orbitals brings, so the crystal may be unstable against one.", "The values with spin–orbit coupling rest on a further run, with no atom moved. All the others leave it out.", "The hull is built from a list of measured and predicted phases of these elements, in the same method. Most of those were relaxed by a learned potential and then loosely by DFT, which in a few left the potential's cell as it was.", "In our tests the cohesive energies of 22 transition metals missed by 0.4 eV per atom on average, and a compound carries its elements' errors in proportion.", "The states at the Fermi level are averaged over about 0.1 eV.", "A label such as Zr1 counts that element's sites, in the structure's order.", "The formation energy is relative to hcp Hf, ω-Zr (lower in r²SCAN than its usual form) and N₂ molecules.", "Our list of phases has no other structure of this formula, so none was compared."], "structure": {"cell": {"a": 14.256, "b": 5.655, "c": 6.122, "beta": 104.21}, "sites": [["Hf", "4e", 0, 0.0834, 0.25], ["Zr", "8f", 0.1019, 0.4111, 0.952], ["Zr", "8f", 0.2033, 0.0747, 0.6575], ["N", "4c", 0.25, 0.25, 0]], "relaxed_in": "r²SCAN", "before_relaxation": {"source": "a calculated one from the Alexandria database", "space_group": "C2/c", "cell": {"a": 14.29, "b": 5.666, "c": 6.141, "beta": 104.43}, "sites": [["Hf", "4e", 0, 0.0839, 0.25], ["Zr", "8f", 0.1011, 0.4107, 0.9519], ["Zr", "8f", 0.203, 0.0758, 0.6559], ["N", "4c", 0.25, 0.25, 0]]}}, "values": {"formation_energy_eV_per_atom": -0.671, "energy_above_hull_meV_per_atom": 34, "cohesive_energy_eV_per_atom": 6.32, "band_gap_eV": 0.0, "states_at_fermi_level_per_eV_per_atom": 0.62, "unenhanced_sommerfeld_coefficient_mJ_per_K2_per_mol_of_atoms": 1.46, "density_g_per_cm3": 7.74, "volume_Å3_per_atom": 19.93, "magnetic_order": "none", "formation_energy_with_spin_orbit_eV_per_atom": -0.672, "band_gap_with_spin_orbit_eV": 0.0, "states_at_fermi_level_with_spin_orbit_per_eV_per_atom": 0.62, "dimensions_of_bonding": 3, "is_polar": false, "nearest_neighbours_Å": {"Zr–N": 2.25, "Hf–Zr": 3.19}, "neighbours": {"Hf": "10 Zr at 3.19 to 3.33 Å and 2 Hf at 3.20 Å [anticuboctahedron]", "Zr1": "1 N at 2.25 Å, 9 Zr at 3.15 to 3.35 Å and 3 Hf (1 at 3.19, 1 at 3.25 and 1 at 3.31 Å)", "Zr2": "2 N at 2.25 and 2.27 Å (135° apart), 10 Zr at 3.15 to 3.35 Å and 2 Hf at 3.21 and 3.33 Å", "N": "6 Zr (4 at 2.25 and 2 at 2.27 Å) [NZr₆ octahedron]"}, "lowest_mixture_of_other_formulas": [{"formula": "HfZr2", "space_group": "P6/mmm", "share_of_atoms": 0.5, "formation_energy_eV_per_atom": -0.03, "structure_is_from": "OQMD"}, {"formula": "Zr2N", "space_group": "P4_2/mnm", "share_of_atoms": 0.5, "formation_energy_eV_per_atom": -1.38, "structure_is_from": "the Materials Project"}], "energy_above_that_mixture_meV_per_atom": 34}, "notes_on_the_results": {"notes": ["The relaxed crystal is itself among the listed phases, one from Alexandria.", "No lower state came from starting with parallel spins."]}, "run_times": {"relaxation_and_ground_state": ["The learned potential PET-MAD, first guess at the structure, which DFT may not use (12 atoms): 13 s on 4 vCPUs (AMD EPYC).", "r²SCAN single point, 2 runs (12 atoms): 15 s (162 k-points, light settings) and 17 s (48 k-points, spin-polarised) on 4 vCPUs (AMD EPYC).", "r²SCAN single point, 3 runs (12 atoms): from 8 s (162 k-points, spin-polarised, light settings) to 16 s (405 k-points) on 16 vCPUs (AMD EPYC), summing to 36 s.", "r²SCAN relaxation (12 atoms, 200 k-points, 4 steps): 15 s on 16 vCPUs (AMD EPYC).", "r²SCAN single point with band energies (12 atoms, 216 k-points, bands at 258 k-points): 16 s on 16 vCPUs (AMD EPYC).", "r²SCAN single point with density of states (12 atoms, 75 k-points, 600-point k-mesh for the density of states): 12 s on 16 vCPUs (AMD EPYC).", "r²SCAN+SOC single point with density of states (12 atoms, 75 k-points, 600-point k-mesh for the density of states): 49 s on 16 vCPUs (AMD EPYC).", "Together these used 37 vCPU-minutes."]}}